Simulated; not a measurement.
{"formula": "La2TiVN5", "space_group": "Cmc2_1", "property": "surface energy and band edges", "of": {"face": "(0 0 1)", "terminations": ["La, with N at 0.28 Å and Ti at 1.54 Å beneath it as cut", "N, with La at 0.27 Å and N at 0.97 Å beneath it as cut"]}, "method": {"name": "r²SCAN on a slab", "program": "dft"}, "notes": ["The cut breaks 25.5 La–N (2.63 to 2.87 Å) bonds per nm², for the two new faces together.", "The slab's two sides differ, so its energy and stress are their means, and any pair of numbers is in the order of the terminations.", "The slab is bare and stoichiometric. A learned potential (PET-OMat) chose its cut."], "caution": "Some of these results are doubtful; see the notes after them.", "structure": {"cell": {"a": 3.32, "b": 14.193, "c": 10.419}, "sites": [["La", "4a", 0, 0.1173, 0], ["La", "4a", 0, 0.1345, 0.358], ["Ti", "4a", 0, 0.21, 0.6479], ["V", "4a", 0, 0.4431, 0.2375], ["N", "4a", 0, 0.0399, 0.6583], ["N", "4a", 0, 0.2924, 0.0272], ["N", "4a", 0, 0.3231, 0.2909], ["N", "4a", 0, 0.3386, 0.6711], ["N", "4a", 0, 0.4979, 0.8839]], "relaxed_in": "r²SCAN", "starting_structure": "a calculated one from the Alexandria database", "slab": {"atoms": 36, "thickness_A": 20.8, "surface_cell": {"a": 3.32, "b": 7.29, "gamma": 76.8}}}, "values": {"mean_surface_energy_J_per_m2": null, "ionisation_energy_eV": null, "electron_affinity_eV": null}, "ground_state": {"method": "r²SCAN", "program": "dft", "energy_above_hull_meV_per_atom": 27, "magnetic_order": "none"}, "notes_on_the_results": {"notes": ["As cut, the slab has an electric field inside, from a polar cut or from charge that passes between its sides, and it wasn't relaxed. Another termination of this face needn't have one. Such a field tilts a slab's levels, and makes its energy depend on its thickness. So its figures are unreliable, and none is given as a value.", "The remaining notes are on the crystal's structure and ground state.", "At its size, the gap in r²SCAN is typically 20 to 40% too narrow, by our tests, and can be under half the real one."], "on_the_method": {"known_error": "None applies, since it gives no value."}}, "run_times": {"this_property": ["The learned potential PET-OMat, first guess at the structure, which DFT may not use (18 atoms): 8 s on 4 vCPUs (Intel Xeon).", "The learned potential PET-OMat, screening and relaxations of candidate slabs, 4 runs (at most 128 atoms): from 57 s (1 face) to 6.1 min (13 faces) on 16 vCPUs, summing to 13 min.", "r²SCAN relaxation in a fixed cell, 4 runs (cell with vacuum): from 20 s (36 atoms, 10 k-points, 8 steps) to 7.3 min (198 atoms, 4 k-points, 9 steps) on 16 vCPUs, summing to 10 min.", "r²SCAN single point, 6 runs: from 27 s (18 atoms, 56 k-points) to 86 s (36 atoms, 14 k-points, cell with vacuum) on 4 vCPUs (Intel Xeon), summing to 4.0 min.", "r²SCAN single point, 14 runs: from 12 s (36 atoms, 40 k-points) to 4.4 min (54 atoms, 85 k-points, cell with vacuum) on 16 vCPUs, summing to 26 min.", "r²SCAN single point with band energies, 2 runs (cell with vacuum): 61 s (54 atoms, 14 k-points, bands at 23 k-points) and 12 min (198 atoms, 4 k-points, bands at 12 k-points) on 16 vCPUs (Intel Xeon).", "r²SCAN single point with band energies, 2 runs (18 atoms, bands at 1 k-point): 20 s (40 k-points) and 22 s (81 k-points) on 4 vCPUs (Intel Xeon).", "HSE06 single point with band energies (18 atoms, 81 k-points, bands at 2 k-points): 91 s on 16 vCPUs (Intel Xeon).", "HSE06 single point, 2 runs (cell with vacuum): 97 s (36 atoms, 8 k-points) and 3.8 min (126 atoms, 2 k-points) on 16 vCPUs (Intel Xeon).", "Together these used 19 vCPU-hours.", "These runs were for 5 cuts of its faces together."]}}